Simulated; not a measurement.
{"formula": "HfCrFe", "space_group": "Imma", "property": "magnetic ground state among collinear orders", "method": {"name": "r²SCAN", "program": "dft", "known_error": "On metals of V to Ni other than oxides and halides in our tests, it told rightly whether a magnet has a net moment or is an antiferromagnet in 82 of 96, made strong magnets' net moments 14% too large on average, and gave moments to 13 of 22 that have no magnetic order. Its competing phases and elements may have used any of our builds. Put on one zero, their energies agreed within 0.13 meV per atom in nine of ten, but about one magnetic run in fifty ended in another state."}, "notes": ["The moments are spins alone, and a site's is that within a sphere whose radius is about 0.4 of its atom's shortest bond.", "The values with spin–orbit coupling rest on a further run, with no atom moved and the spins started along c. All the others leave it out.", "The polarisation is averaged over about 0.1 eV.", "Moments that are too large can reverse the polarisation's sign, as they do in iron.", "r²SCAN puts the magnetic metals Cr, Fe and Co too low in energy beside many of their compounds, so one that has been made can seem unstable, most of all where that element is among its competing phases.", "In our tests r²SCAN made most magnetic metals' net moments too large, a few by over half. A weak moment can be several times too large, and even a large one may not be real."], "caution": "Some of these results are doubtful; see the notes after them.", "values": {"magnetic_order": "ferrimagnetic", "kind_of_order_is_decided_in_this_method": true, "net_moment_μB_per_formula_unit": 1.77, "magnetisation_T": 0.46, "site_moments_μB": {"Hf": -0.26, "Cr": [2.16, -1.99], "Fe": 2.26}, "spin_polarisation_at_fermi_level_percent": 31, "with_spin_orbit": {"sizes_of_spin_moments_μB": {"Hf": 0.26, "Cr": {"from": 1.96, "to": 2.16}, "Fe": 2.25}, "net_spin_moment_μB_per_formula_unit": 1.78}, "without_it_on_the_same_k_points": {"sizes_of_spin_moments_μB": {"Hf": 0.26, "Cr": {"from": 1.96, "to": 2.16}, "Fe": 2.25}, "net_spin_moment_μB_per_formula_unit": 1.78}, "list_of_orders": [{"order": "the ground state's order (spins opposed in all of the Cr–Cr pairs at 2.48 Å, none of the Fe–Fe pairs at 2.51 Å and none at 4.38 Å)", "energy_meV_per_magnetic_atom": -80}, {"order": "spins opposed in all of the Cr–Cr pairs at 2.48 Å, none of the Fe–Fe pairs at 2.51 Å and all at 4.38 Å", "energy_meV_per_magnetic_atom": -39}, {"order": "parallel spins (0.7 μB on Cr)", "energy_meV_per_magnetic_atom": 0}]}, "structure": {"cell": {"a": 4.969, "b": 5.02, "c": 7.214}, "sites": [["Hf", "4e", 0, 0.25, 0.6254], ["Cr", "4c", 0.25, 0.25, 0.25], ["Fe", "4a", 0, 0, 0]], "relaxed_in": "r²SCAN", "starting_structure": "a calculated one from the Alexandria database"}, "ground_state": {"method": "r²SCAN", "program": "dft", "energy_above_hull_meV_per_atom": 93}, "notes_on_the_results": {"notes": ["By their coarse meshes of k-points, the list's energies can be several meV off.", "Spins are opposed in all of the Cr–Cr pairs at 2.48 Å and in none of the Fe–Fe pairs at 2.51 Å.", "This is the lowest state found from 24 collinear starts. The list's distances and energies, per Cr or Fe atom, are from rougher runs with fewer k-points, on one structure close to the final one. With the two compared states relaxed and with the full k-points, this state lies 81 meV per Cr or Fe atom below parallel spins. The list leaves out further states, from +10.7 up.", "By our own fit to the orders' energies, the couplings compete. So a non-collinear order, which this search leaves out, may be lower.", "In its magnetic order, a distortion strains the crystal by up to 2.7%, which is averaged out in the structure that is given."]}}